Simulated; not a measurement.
{"formula": "KSrTbWO6", "space_group": "F-43m", "property": "effective masses", "method": {"name": "r²SCAN without spin–orbit coupling or phonons, as the bare bands' conductivity masses, averaged over each edge's carriers at 300 K", "program": "Our DFT code and BoltzTraP2 26.3.1", "known_error": "We have no test with 4f electrons in the core, and in our tests against HSE06 with spin–orbit coupling, r²SCAN's mean masses were 8% off for the electrons of 12 semiconductors and 13% off for the holes of nine, which were mostly too light."}, "notes": ["The distance to the next band is the least at one k-point, among the states within 0.1 eV of the edge.", "Spin–orbit coupling on its heavy atoms can change the masses markedly.", "Real 4f levels, which are left out, can lie within the gap, and then take the place of a band edge.", "The remaining notes are on the crystal's structure and ground state.", "Tb is calculated as trivalent, with its 4f electrons held in the core, so their moment and levels are left out. Its PAW file is pslibrary's, regenerated with an added f projector that was set by agreement with VASP.", "Tb's filled 4f level can really lie above the anions' bands, and narrow the gap greatly.", "The gap in r²SCAN is usually too narrow, unless a real 4f level lies inside it.", "The ground state's values with spin–orbit coupling are our DFT code's without it, plus the changes that VASP finds in r²SCAN, since our DFT code can't add it with our PAW files that hold 4f electrons in the core."], "structure": {"cell": {"a": 8.304}, "sites": [["K", "4a", 0, 0, 0], ["Sr", "4b", 0.5, 0.5, 0.5], ["Tb", "4c", 0.25, 0.25, 0.25], ["W", "4d", 0.75, 0.75, 0.75], ["O", "24g", 0.519, 0.25, 0.25]], "relaxed_in": "r²SCAN", "starting_structure": "a calculated one from the Materials Project"}, "values": {"electron_mass_mₑ": 0.68, "electron_density_of_states_mass_mₑ": 3.7, "effective_density_of_conduction_states_at_300_K_per_cm3": 1.8e+20, "conduction_bottom_at": "X", "distance_to_the_next_conduction_band_eV": 0.0, "hole_mass_mₑ": 2.5, "hole_density_of_states_mass_mₑ": 8.0, "effective_density_of_valence_states_at_300_K_per_cm3": 5.7e+20, "valence_top_at": "Γ", "distance_to_the_next_valence_band_eV": 0.0}, "ground_state": {"method": "r²SCAN", "program": "our DFT code", "energy_above_hull_meV_per_atom": 36, "magnetic_order_without_4f_moments": "none"}, "notes_on_the_results": {"notes": ["Three bands meet at the valence top, to within 5 meV."]}, "run_times": {"this_property": ["Our DFT code, r²SCAN single point with band energies, 3 runs (10 atoms, 4×4×4 k-mesh): from 10 s (bands at 20 k-points) to 35 s (bands at 108 k-points) on 4 vCPUs (Intel Xeon), summing to 67 s.", "Our DFT code, r²SCAN single point with band energies, 3 runs (10 atoms, 4×4×4 k-mesh): from 7 s (bands at 210 k-points) to 59 s (bands at 320 k-points) on 16 vCPUs (Intel Xeon), summing to 81 s.", "BoltzTraP2, band interpolation and Boltzmann transport (10 atoms, 6 bands, 469 irreducible k-points): 14 s on 4 vCPUs (AMD EPYC).", "Together these used 27 vCPU-minutes."]}}